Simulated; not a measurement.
{"material": "PdGa₅ on Ge(001)", "family": "metallic compounds on silicon and germanium", "design": {"semiconductor": "Ge", "face": "(001)", "contact": "PdGa5"}, "name": "PdGa₅ on Ge(001)", "semiconductor": "Ge", "semiconductor_face": "(001)", "contact": "PdGa5", "contact_structure": "relaxed from COD 1522867", "contact_space_group": "I4/mcm", "spin": "none, so any magnetic order is left out", "terminating_element": null, "segregated_element": null, "method": "Periodic cells of alternating semiconductor and contact, each with two interfaces and its own orientation of the contact, which takes the strain. The learned potential PET-MAD chose each cell's endings and arrangement. Our DFT code then relaxed all but the semiconductor's middle in r²SCAN (PAW, 480 eV). A barrier joins r²SCAN's Fermi level to the bulk's HSE06 band edges through the electrostatic potential in that middle, with spin–orbit coupling in the valence edge. It and the interface energy are means of the cell's two interfaces. The interface energy is against the bulk semiconductor and the strained contact, whose strain energy is the learned potential's, at the chemical potentials given, which are in the middle of any range that is left free, and against the pure element for any added atoms. That with no reservoir has each cell at the potentials that favour it least, of those that the two crystals allow. A relaxation has settled once its forces are under 0.12 eV/Å and the next step promises under 0.03 eV, or once they are under 0.35 eV/Å and two steps have gained under 0.03 eV.", "check_against_measurements": {"summary": "This method failed its comparison with measurements on such contacts. Against published barriers of 12 compound contacts on Si and Ge, half of them sputtered nitrides and most with one reading, it was 0.30 eV off (root mean square). The difference between two contacts was 0.36 eV off, which is worse than the 0.26 eV of predicting none, and had the right sign in only 7 of 18 pairs that differ by 0.2 eV or more. Three of the nitrides, including the worst miss, had an amorphous layer at the interface, which the calculation lacks, but it fails without them too. SiGe and interface energies are unchecked. So these values are this method's, and aren't known to be a real contact's.", "properties": {}}, "known_limit": "In the comparison with measurements, six of the seven contacts on Ge whose electron barriers were calculated under 0.35 eV measure 0.49 to 0.60 eV. So a low calculated electron barrier on Ge, or a high one for holes, is probably not a real contact's.", "notes": ["with one cell, the barrier is that of the arrangement found, and another search could give a different one", "every interface is clean and at 0 K; the search lets the outer 3 to 4 Å of each crystal mix, which for a reactive metal can take up most or all of the contact, as that may be only 11 Å thick", "the search is short and can miss the lowest arrangement, and the barriers have no image lowering or band bending", "the k-mesh is shifted to leave out the zone's centre, so states at a band's very edge aren't sampled; a negative barrier means that the Fermi level lies in the band, and its size is rough", "VASP supplied the band edges' small steps from the k-mesh to the true extrema, and the spin–orbit shift"], "caution": "Some of these results are doubtful; see the notes after them.", "electron_barrier_eV": 0.66, "hole_barrier_eV": -0.01, "hse06_band_gap_eV": 0.65, "interface_energy_J_per_m2": 0.62, "interface_energy_with_no_reservoir_J_per_m2": 0.62, "values_are": "means over the cells", "cells_without_a_result": 0, "barrier_standard_error_eV": 0.14, "barrier_standard_error_is": "from the 0.14 eV by which such a contact's cells usually scatter", "chemical_potentials_against_the_elements_eV": {"Ge": 0.0, "Pd": -0.66, "Ga": -0.13}, "cells": [{"contact_face": "(001)", "contact_strains_percent": [-1.4, -1.4], "area_angstrom2": 80.5, "formula": "Ga65Ge85Pd13", "electron_barrier_eV": 0.66, "hole_barrier_eV": -0.01, "interface_energy_J_per_m2": 0.62, "k_mesh": [4, 4, 1], "largest_force_eV_per_angstrom": 0.06, "relaxation_settled": true, "thickest_mixed_layer_angstrom": 0.0, "contact_atoms": 78, "contact_atoms_over_3.6_angstrom_from_the_semiconductors": 60, "structure_from_the_learned_potential": {"lattice_angstrom": [[4.013, 8.027, 0.0], [-8.027, 4.013, 0.0], [4.024, 1.725, 41.303]], "species": ["Pd", "Pd", "Pd", "Pd", "Ga", "Ga", "Ga", "Ga", "Ga", "Ga", "Ga", "Ga", "Pd", "Ga", "Ga", "Ga", "Ga", "Ge", "Ge", "Ge", "Ge", "Ge", "Ge", "Ge", "Ge", "Ge", "Ge", "Ge", "Ge", "Ge", "Ge", "Ge", "Ge", "Ge", "Ge", "Ge", "Ge", "Ge", "Ge", "Ge", "Ge", "Ge", "Ge", "Ge", "Ge", "Ge", "Ge", "Ge", "Ge", "Ge", "Ge", "Ge", "Ge", "Ge", "Ge", "Ge", "Ge", "Ge", "Ge", "Ge", "Ge", "Ge", "Ge", "Ge", "Ge", "Ge", "Ge", "Ge", "Ge", "Ge", "Ge", "Ge", "Ge", "Ge", "Ge", "Ge", "Ge", "Ge", "Ge", "Ge", "Ge", "Ge", "Ge", "Ge", "Ge", "Ge", "Ge", "Ge", "Ge", "Ge", "Ge", "Ge", "Ge", "Ge", "Ge", "Ge", "Ge", "Ge", "Ge", "Ge", "Ge", "Ge", "Ga", "Ga", "Ga", "Ga", "Ga", "Ga", "Ga", "Ga", "Ga", "Ga", "Ga", "Ga", "Ga", "Pd", "Pd", "Pd", "Pd", "Ga", "Ga", "Ga", "Ga", "Ga", "Ga", "Ga", "Ga", "Ga", "Ga", "Ga", "Ga", "Ga", "Ga", "Ga", "Ga", "Ga", "Ga", "Ga", "Ga", "Pd", "Pd", "Pd", "Pd", "Ga", "Ga", "Ga", "Ga", "Ga", "Ga", "Ga", "Ga", "Ga", "Ga", "Ga", "Ga", "Ga", "Ga", "Ga", "Ga", "Ga", "Ga", "Ga", "Ga"], "cartesian_positions_angstrom": [[1.981, 8.301, -14.31], [-2.0, 10.333, -14.29], [-3.941, 6.26, -14.014], [0.019, 4.37, -13.877], [-6.308, 6.507, -13.272], [-3.634, 8.616, -13.179], [-4.359, 3.836, -13.089], [-1.943, 2.501, -13.044], [-0.339, 8.592, -13.098], [-1.564, 6.302, -12.989], [1.826, 6.122, -13.002], [-7.892, 4.093, -12.814], [0.039, 2.41, -11.54], [-4.039, 5.854, -11.411], [-3.984, 10.109, -11.252], [0.027, 4.934, -11.256], [-3.987, 2.152, -11.153], [1.951, 5.995, -9.992], [-1.97, 5.941, -10.05], [-6.097, 6.077, -10.035], [-1.826, 2.069, -9.999], [-2.008, 10.082, -9.871], [1.989, 8.05, -8.606], [-1.964, 7.988, -8.592], [-5.974, 8.022, -8.521], [-6.054, 4.085, -8.519], [-2.025, 4.008, -8.5], [-3.962, 8.01, -7.117], [0.016, 8.028, -7.128], [0.017, 4.027, -7.107], [3.975, 8.027, -7.118], [-4.041, 4.034, -7.095], [-0.006, 10.036, -5.69], [-4.01, 6.025, -5.67], [-4.005, 10.028, -5.693], [-0.007, 2.011, -5.688], [0.007, 6.028, -5.684], [2.007, 6.02, -4.257], [-2.007, 2.007, -4.257], [-2.007, 6.02, -4.257], [-2.007, 10.033, -4.257], [-6.02, 6.02, -4.257], [2.007, 8.027, -2.838], [-2.007, 4.013, -2.838], [-2.007, 8.027, -2.838], [-6.02, 4.013, -2.838], [-6.02, 8.027, -2.838], [-4.013, 8.027, -1.419], [0.0, 0.0, -1.419], [0.0, 4.013, -1.419], [0.0, 8.027, -1.419], [-4.013, 4.013, -1.419], [-4.013, 10.033, 0.0], [0.0, 2.007, 0.0], [0.0, 6.02, 0.0], [0.0, 10.033, 0.0], [-4.013, 6.02, 0.0], [-2.007, 6.02, 1.419], [-2.007, 10.033, 1.419], [-6.02, 6.02, 1.419], [2.007, 6.02, 1.419], [-2.007, 2.007, 1.419], [-2.007, 8.027, 2.838], [-6.02, 4.013, 2.838], [-6.02, 8.027, 2.838], [2.007, 8.027, 2.838], [-2.007, 4.013, 2.838], [0.0, 4.013, 4.257], [0.0, 8.027, 4.257], [-4.013, 4.013, 4.257], [-4.013, 8.027, 4.257], [0.0, 0.0, 4.257], [-0.007, 6.018, 5.683], [0.001, 10.035, 5.683], [-4.018, 6.021, 5.684], [-4.017, 10.033, 5.683], [-0.003, 2.005, 5.684], [-2.009, 10.032, 7.104], [2.0, 6.014, 7.104], [-6.025, 6.016, 7.11], [-2.008, 2.004, 7.111], [-2.014, 6.016, 7.11], [-6.026, 4.008, 8.535], [1.993, 8.018, 8.532], [1.998, 4.011, 8.536], [-2.007, 8.027, 8.532], [-2.014, 4.01, 8.541], [-4.015, 8.009, 9.948], [-0.015, 0.01, 9.949], [-4.023, 3.969, 9.969], [-0.008, 4.043, 9.972], [-0.008, 8.019, 9.975], [-4.004, 5.988, 11.364], [-4.023, 10.03, 11.36], [-0.028, 2.026, 11.372], [-0.009, 9.996, 11.443], [-0.011, 6.04, 11.445], [-6.027, 6.009, 12.735], [-2.037, 5.955, 12.875], [-2.056, 9.994, 12.846], [-2.004, 2.052, 12.879], [2.035, 6.042, 12.848], [-6.08, 4.035, 14.124], [-5.968, 7.985, 14.124], [-2.35, 7.958, 14.235], [2.299, 8.079, 14.247], [-2.032, 4.006, 14.394], [-7.733, 4.209, 16.039], [-4.328, 7.825, 16.047], [-1.736, 9.776, 16.157], [0.362, 3.767, 16.011], [1.72, 6.259, 16.157], [-4.404, 4.238, 16.027], [-1.799, 6.508, 16.303], [-2.208, 1.509, 16.327], [-2.013, 4.01, 16.953], [-0.004, 8.026, 17.28], [-6.03, 6.022, 17.113], [-4.022, 10.034, 17.388], [2.181, 4.391, 18.322], [-3.92, 2.463, 18.259], [-0.373, 2.138, 18.192], [-2.453, 8.19, 18.426], [-6.216, 3.626, 18.315], [-0.108, 5.554, 18.254], [-3.642, 5.875, 18.169], [2.44, 7.846, 18.444], [-6.007, 6.001, 19.615], [-0.025, 8.013, 19.742], [-2.01, 3.998, 19.519], [-4.014, 9.994, 19.827], [-3.588, 5.848, 20.961], [2.405, 7.84, 21.154], [-6.202, 3.572, 21.094], [-0.172, 5.602, 21.027], [2.157, 4.437, 21.107], [-3.86, 2.414, 21.031], [-0.433, 2.165, 20.985], [-2.425, 8.18, 21.184], [-2.015, 4.02, 22.044], [-4.019, 10.024, 22.317], [-6.029, 6.019, 22.096], [-0.009, 8.026, 22.256], [-1.843, 6.417, 23.272], [0.139, 0.414, 23.272], [-4.442, 4.152, 23.18], [1.577, 6.166, 23.396], [-2.198, 1.601, 23.247], [-4.192, 7.578, 23.287], [0.392, 3.842, 23.217], [-1.587, 9.849, 23.413], [-2.079, 4.004, 24.553], [-4.055, 9.995, 24.851], [-6.021, 5.934, 24.561], [-0.002, 7.935, 24.763], [0.416, 3.842, 25.939], [-1.547, 9.949, 26.113], [-2.13, 1.591, 25.978], [-4.193, 7.577, 26.022], [-1.868, 6.41, 26.056], [0.148, 0.408, 26.014], [-4.392, 4.224, 26.031], [1.634, 6.132, 26.248]]}, "structure_relaxed_in_r2scan": {"lattice_angstrom": [[4.013, 8.027, 0.0], [-8.027, 4.013, 0.0], [4.0, 1.714, 41.336]], "species": ["Pd", "Pd", "Pd", "Pd", "Ga", "Ga", "Ga", "Ga", "Ga", "Ga", "Ga", "Ga", "Pd", "Ga", "Ga", "Ga", "Ga", "Ge", "Ge", "Ge", "Ge", "Ge", "Ge", "Ge", "Ge", "Ge", "Ge", "Ge", "Ge", "Ge", "Ge", "Ge", "Ge", "Ge", "Ge", "Ge", "Ge", "Ge", "Ge", "Ge", "Ge", "Ge", "Ge", "Ge", "Ge", "Ge", "Ge", "Ge", "Ge", "Ge", "Ge", "Ge", "Ge", "Ge", "Ge", "Ge", "Ge", "Ge", "Ge", "Ge", "Ge", "Ge", "Ge", "Ge", "Ge", "Ge", "Ge", "Ge", "Ge", "Ge", "Ge", "Ge", "Ge", "Ge", "Ge", "Ge", "Ge", "Ge", "Ge", "Ge", "Ge", "Ge", "Ge", "Ge", "Ge", "Ge", "Ge", "Ge", "Ge", "Ge", "Ge", "Ge", "Ge", "Ge", "Ge", "Ge", "Ge", "Ge", "Ge", "Ge", "Ge", "Ge", "Ga", "Ga", "Ga", "Ga", "Ga", "Ga", "Ga", "Ga", "Ga", "Ga", "Ga", "Ga", "Ga", "Pd", "Pd", "Pd", "Pd", "Ga", "Ga", "Ga", "Ga", "Ga", "Ga", "Ga", "Ga", "Ga", "Ga", "Ga", "Ga", "Ga", "Ga", "Ga", "Ga", "Ga", "Ga", "Ga", "Ga", "Pd", "Pd", "Pd", "Pd", "Ga", "Ga", "Ga", "Ga", "Ga", "Ga", "Ga", "Ga", "Ga", "Ga", "Ga", "Ga", "Ga", "Ga", "Ga", "Ga", "Ga", "Ga", "Ga", "Ga"], "cartesian_positions_angstrom": [[1.988, 8.324, -14.294], [-1.995, 10.364, -14.312], [-3.936, 6.29, -14.021], [0.034, 4.417, -13.875], [-6.273, 6.572, -13.203], [-3.565, 8.636, -13.139], [-4.383, 3.842, -13.036], [-1.974, 2.555, -13.028], [-0.342, 8.63, -13.136], [-1.578, 6.345, -12.915], [1.916, 6.093, -13.018], [-7.766, 4.055, -12.901], [0.015, 2.389, -11.55], [-4.075, 5.82, -11.379], [-3.988, 10.143, -11.232], [0.022, 4.929, -11.269], [-3.989, 2.14, -11.133], [1.931, 5.98, -9.974], [-1.983, 5.952, -10.036], [-6.134, 6.044, -9.99], [-1.818, 2.035, -9.96], [-2.015, 10.065, -9.843], [1.977, 8.029, -8.579], [-1.975, 7.98, -8.568], [-5.99, 8.003, -8.511], [-6.063, 4.064, -8.497], [-2.028, 3.998, -8.506], [-3.977, 8.004, -7.107], [0.004, 8.028, -7.11], [0.008, 4.025, -7.1], [3.967, 8.016, -7.101], [-4.036, 4.027, -7.09], [-0.008, 10.034, -5.684], [-4.012, 6.02, -5.669], [-4.006, 10.022, -5.685], [-0.014, 2.006, -5.685], [0.007, 6.027, -5.679], [2.007, 6.02, -4.257], [-2.007, 2.007, -4.257], [-2.007, 6.02, -4.257], [-2.007, 10.033, -4.257], [-6.02, 6.02, -4.257], [2.007, 8.027, -2.838], [-2.007, 4.013, -2.838], [-2.007, 8.027, -2.838], [-6.02, 4.013, -2.838], [-6.02, 8.027, -2.838], [-4.013, 8.027, -1.419], [0.0, 0.0, -1.419], [0.0, 4.013, -1.419], [0.0, 8.027, -1.419], [-4.013, 4.013, -1.419], [-4.013, 10.033, 0.0], [0.0, 2.007, 0.0], [0.0, 6.02, 0.0], [0.0, 10.033, 0.0], [-4.013, 6.02, 0.0], [-2.007, 6.02, 1.419], [-2.007, 10.033, 1.419], [-6.02, 6.02, 1.419], [2.007, 6.02, 1.419], [-2.007, 2.007, 1.419], [-2.007, 8.027, 2.838], [-6.02, 4.013, 2.838], [-6.02, 8.027, 2.838], [2.007, 8.027, 2.838], [-2.007, 4.013, 2.838], [0.0, 4.013, 4.257], [0.0, 8.027, 4.257], [-4.013, 4.013, 4.257], [-4.013, 8.027, 4.257], [0.0, 0.0, 4.257], [-0.006, 6.016, 5.68], [-0.0, 10.036, 5.681], [-4.017, 6.022, 5.681], [-4.016, 10.032, 5.679], [-0.001, 2.004, 5.681], [-2.009, 10.034, 7.098], [2.001, 6.012, 7.098], [-6.023, 6.016, 7.105], [-2.006, 2.003, 7.105], [-2.014, 6.016, 7.105], [-6.018, 4.008, 8.529], [1.992, 8.014, 8.52], [1.995, 4.01, 8.528], [-2.001, 8.03, 8.52], [-2.011, 4.009, 8.534], [-4.01, 8.007, 9.924], [-0.014, 0.008, 9.926], [-4.016, 3.972, 9.964], [-0.009, 4.041, 9.965], [-0.005, 8.019, 9.959], [-3.994, 5.997, 11.346], [-4.021, 10.026, 11.326], [-0.034, 2.016, 11.35], [0.007, 9.99, 11.43], [-0.017, 6.047, 11.43], [-6.026, 6.011, 12.684], [-2.038, 5.971, 12.862], [-2.052, 10.005, 12.804], [-1.992, 2.035, 12.87], [2.038, 6.026, 12.806], [-6.089, 4.048, 14.078], [-5.968, 7.968, 14.088], [-2.368, 7.982, 14.238], [2.37, 8.043, 14.239], [-2.014, 4.007, 14.371], [-7.694, 4.205, 16.016], [-4.352, 7.808, 16.014], [-1.706, 9.736, 16.141], [0.346, 3.734, 15.943], [1.704, 6.287, 16.149], [-4.387, 4.269, 15.948], [-1.778, 6.515, 16.275], [-2.272, 1.493, 16.256], [-2.017, 4.005, 16.975], [-0.006, 8.007, 17.331], [-6.025, 6.01, 17.095], [-4.014, 10.017, 17.346], [2.199, 4.382, 18.284], [-3.94, 2.468, 18.25], [-0.386, 2.137, 18.129], [-2.469, 8.168, 18.462], [-6.22, 3.619, 18.282], [-0.087, 5.528, 18.249], [-3.651, 5.859, 18.148], [2.462, 7.86, 18.456], [-6.048, 6.002, 19.582], [-0.001, 8.028, 19.765], [-2.011, 3.989, 19.513], [-4.023, 10.022, 19.813], [-3.6, 5.839, 20.906], [2.416, 7.836, 21.179], [-6.205, 3.577, 21.049], [-0.146, 5.585, 21.018], [2.164, 4.44, 21.052], [-3.876, 2.426, 21.031], [-0.439, 2.16, 20.936], [-2.432, 8.19, 21.168], [-2.01, 4.019, 22.055], [-4.014, 10.025, 22.348], [-6.029, 6.01, 22.08], [-0.015, 8.015, 22.264], [-1.858, 6.424, 23.291], [0.142, 0.424, 23.288], [-4.44, 4.15, 23.198], [1.583, 6.162, 23.47], [-2.198, 1.603, 23.269], [-4.18, 7.571, 23.264], [0.41, 3.837, 23.213], [-1.576, 9.861, 23.442], [-2.042, 4.035, 24.561], [-4.02, 9.967, 24.905], [-6.008, 5.97, 24.576], [-0.004, 7.967, 24.788], [0.419, 3.869, 25.959], [-1.517, 9.964, 26.14], [-2.166, 1.61, 25.992], [-4.17, 7.558, 26.084], [-1.849, 6.437, 26.102], [0.121, 0.443, 26.037], [-4.397, 4.243, 26.017], [1.606, 6.165, 26.284]]}}], "notes_on_the_results": {"notes": ["at hole barriers under 0.02 eV the Fermi level is inside r²SCAN's own valence band, whose holes may hold the barrier up"]}, "run_times": ["structure search with the learned potential PET-MAD (163 atoms): 1,444 s on 16 vCPUs (AMD EPYC).", "r²SCAN relaxation in our DFT code (163 atoms): 193 s on 16 vCPUs (AMD EPYC).", "r²SCAN single point in our DFT code (163 atoms): 453 s on 60 vCPUs (AMD EPYC)."]}